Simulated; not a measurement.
{"material": "amorphous Ca₀.₅Si₀.₅O₀.₉₁N₀.₃₉ on GaN", "family": "amorphous insulators on GaN and silicon carbide", "design": {"channel": "GaN", "host": "Si", "guest": "Ca", "share": 0.5, "nitrogen": 0.3}, "what": "one cell of amorphous Ca₀.₅Si₀.₅O₀.₉₁N₀.₃₉", "formula": "Ca26N20O48Si26", "method": "Quenched from the melt with the learned potential PET-MAD, which also gave the vibrations, and relaxed with its cell in r²SCAN (our DFT code). The gap with vibrations is from one snapshot, so its difference from the gap at rest is noisy. A gap is at Γ. It passes over one filled level for every 20 anions, and up to as many empty ones that are spread over fewer than ten atoms. The optical permittivity is from r²SCAN in VASP.", "check_against_measurements": {"summary": "Barriers for holes were compared with 18 photoemission values from three groups, mostly of simple oxides on GaN. A change of insulator within one group's values was 0.63 eV off, against 1.03 eV for predicting no change, but among the metal oxides alone it was hardly better than predicting no change. Barriers for electrons failed the same check (1.6 eV off, no better than no change), and oxynitrides, the interface's own dipole and the other properties are unchecked.", "properties": {"barrier for holes": {"bar": "missed, with an error in a change of 0.63 eV, where 0.5 was allowed and predicting no change gives 1.03", "least_change_taken_as_resolved": "0.65 eV"}}, "failed": {"barrier for electrons": "an error in a change of 1.63 eV, against a bar of 0.50 and 1.60 for predicting no change"}}, "known_limit": "Against 12 measured cases on GaN and SiC, ten of this method's conduction edges were within about 0.8 eV, as often high as low. MgO's was about 3 eV too low, and that of an oxide of Al and Ti 1.5 eV too high. So a change in the barrier for electrons between insulators was no better than predicting none.", "caveats": ["By our own rule, a cell is partly crystallised if its cations' strongest Bragg peak is over half a perfect crystal's. Glassy ones have 0.15 to 0.4 of it, and some lie between.", "The hybrid's gaps of these glasses can miss those of real films by about 2 eV either way. Silica's is 9.9 eV against a measured 8.9 (Afanas'ev and Stesmans, 2000), and MgO's barriers on GaN are 2.3 eV for holes and 0.1 for electrons, against a measured 1.2 and 2.8 (Supardan and colleagues, 2019)."], "quench_ps": 13.8, "partly_crystallised": false, "density_g_cm3": 2.764, "optical_permittivity_zz": 3.039, "gap_ev": {"r2scan": 3.227, "hse06": 4.08, "dielectric_dependent_pbe0": 5.454, "dielectric_dependent_pbe0_with_vibrations": 5.466}, "cations": {"Ca": {"anions_around": 5.769, "median_bond_angstrom": 2.428}, "Si": {"anions_around": 4.0, "median_bond_angstrom": 1.68}}, "largest_force_left_ev_angstrom": 0.031, "structure_from_learned_potential": {"lattice_angstrom": [[11.944, 0.0, 0.0], [0.0, 11.944, 0.0], [0.0, 0.0, 11.944]], "sites_fractional": [["Ca", 0.0609, 0.1149, 0.9566], ["N", 0.8538, 0.6841, 0.6151], ["Ca", 0.2006, 0.7585, 0.8602], ["O", 0.3051, 0.8539, 0.7203], ["N", 0.5895, 0.7173, 0.4381], ["N", 0.5013, 0.9864, 0.6725], ["O", 0.0124, 0.7323, 0.46], ["Ca", 0.0616, 0.5866, 0.5965], ["O", 0.8613, 0.4649, 0.954], ["Ca", 0.9095, 0.8506, 0.9744], ["N", 0.2129, 0.5914, 0.7556], ["Si", 0.5242, 0.5874, 0.4391], ["N", 0.1133, 0.4457, 0.0415], ["N", 0.4206, 0.5236, 0.8589], ["Si", 0.5541, 0.0643, 0.4076], ["N", 0.2258, 0.3747, 0.8483], ["O", 0.4906, 0.2021, 0.9337], ["N", 0.2379, 0.7583, 0.4225], ["O", 0.7013, 0.5398, 0.8165], ["O", 0.8138, 0.6515, 0.3881], ["O", 0.5593, 0.3473, 0.6495], ["O", 0.0897, 0.7864, 0.0344], ["O", 0.4153, 0.3697, 0.4675], ["O", 0.2023, 0.561, 0.282], ["O", 0.9399, 0.4591, 0.1725], ["Ca", 0.6801, 0.2035, 0.6384], ["Si", 0.8577, 0.3918, 0.0727], ["O", 0.8438, 0.0734, 0.3031], ["Ca", 0.8488, 0.0949, 0.0924], ["Ca", 0.7171, 0.518, 0.6227], ["Si", 0.9127, 0.738, 0.7321], ["Si", 0.0964, 0.8842, 0.1384], ["Si", 0.2177, 0.3635, 0.9873], ["O", 0.5297, 0.9364, 0.4258], ["Si", 0.3656, 0.9774, 0.7047], ["O", 0.1058, 0.3077, 0.2347], ["Ca", 0.1262, 0.3673, 0.4125], ["Si", 0.7321, 0.1374, 0.3381], ["O", 0.2162, 0.5426, 0.499], ["O", 0.5419, 0.4256, 0.0253], ["Si", 0.4433, 0.7502, 0.0804], ["Ca", 0.5686, 0.6754, 0.8587], ["Ca", 0.3612, 0.4778, 0.2286], ["O", 0.2024, 0.2324, 0.023], ["Si", 0.3901, 0.26, 0.3886], ["O", 0.3491, 0.0501, 0.8302], ["N", 0.94, 0.2755, 0.0647], ["N", 0.6201, 0.5281, 0.3415], ["Si", 0.6267, 0.1512, 0.9244], ["O", 0.6712, 0.1497, 0.0521], ["Ca", 0.5713, 0.3812, 0.839], ["O", 0.6837, 0.0987, 0.4653], ["O", 0.0441, 0.7709, 0.7289], ["O", 0.3496, 0.8168, 0.994], ["Ca", 0.6489, 0.8632, 0.5555], ["Ca", 0.0493, 0.4733, 0.8456], ["Ca", 0.5902, 0.9732, 0.1161], ["Si", 0.5952, 0.9513, 0.7695], ["Ca", 0.9483, 0.0669, 0.4829], ["Ca", 0.591, 0.2801, 0.1698], ["N", 0.0639, 0.8087, 0.2559], ["O", 0.8228, 0.8578, 0.4551], ["Si", 0.7063, 0.7663, 0.0864], ["Ca", 0.6308, 0.5446, 0.1345], ["Ca", 0.3234, 0.6793, 0.6222], ["O", 0.9589, 0.4526, 0.4637], ["O", 0.993, 0.9716, 0.1041], ["Si", 0.8, 0.5785, 0.9042], ["O", 0.3958, 0.6046, 0.3761], ["N", 0.5731, 0.0161, 0.8988], ["O", 0.8488, 0.8459, 0.79], ["N", 0.4266, 0.8503, 0.1807], ["N", 0.0992, 0.9541, 0.4523], ["O", 0.4158, 0.2961, 0.2577], ["N", 0.2121, 0.9686, 0.1367], ["O", 0.7996, 0.3475, 0.579], ["O", 0.9219, 0.0147, 0.6613], ["O", 0.7282, 0.2671, 0.3163], ["Si", 0.6813, 0.661, 0.3469], ["Si", 0.0415, 0.3603, 0.1296], ["N", 0.7661, 0.8886, 0.1033], ["Si", 0.2981, 0.4819, 0.7863], ["Si", 0.2506, 0.6203, 0.3944], ["Si", 0.9362, 0.3609, 0.5668], ["O", 0.2559, 0.2283, 0.389], ["O", 0.7171, 0.0089, 0.7258], ["Si", 0.4282, 0.4989, 0.9973], ["Si", 0.8771, 0.7371, 0.4852], ["O", 0.7385, 0.396, 0.131], ["O", 0.2821, 0.052, 0.6276], ["O", 0.6147, 0.0847, 0.2774], ["O", 0.6859, 0.7118, 0.2173], ["O", 0.3325, 0.4136, 0.0498], ["O", 0.6854, 0.2256, 0.8322], ["O", 0.1171, 0.0814, 0.7971], ["O", 0.9908, 0.4218, 0.6763], ["O", 0.9047, 0.6389, 0.8344], ["Ca", 0.2333, 0.2042, 0.7426], ["Ca", 0.8139, 0.4311, 0.338], ["O", 0.0016, 0.2486, 0.5239], ["N", 0.7533, 0.6608, 0.0063], ["Si", 0.108, 0.8251, 0.3955], ["N", 0.4357, 0.6108, 0.0884], ["Ca", 0.1087, 0.9514, 0.6659], ["O", 0.4039, 0.0346, 0.0496], ["Ca", 0.4258, 0.8031, 0.3605], ["Ca", 0.0771, 0.6231, 0.1564], ["Si", 0.4573, 0.4167, 0.5911], ["Ca", 0.2709, 0.0456, 0.4489], ["N", 0.5045, 0.5499, 0.5732], ["N", 0.4516, 0.1464, 0.435], ["O", 0.8776, 0.0312, 0.8927], ["O", 0.5731, 0.78, 0.033], ["O", 0.6134, 0.8177, 0.7622], ["Ca", 0.2405, 0.1769, 0.1925], ["Si", 0.441, 0.0732, 0.9237], ["O", 0.3477, 0.41, 0.6729], ["Si", 0.8485, 0.9854, 0.7682], ["Ca", 0.8767, 0.8869, 0.2688], ["Si", 0.3341, 0.9199, 0.0961]]}, "structure_after_r2scan": {"lattice_angstrom": [[12.123, -0.215, -0.137], [-0.215, 11.677, -0.433], [-0.137, -0.433, 11.992]], "sites_fractional": [["Ca", 0.0569, 0.0854, 0.9702], ["N", 0.8465, 0.6779, 0.6035], ["Ca", 0.1954, 0.7866, 0.8551], ["O", 0.3118, 0.8376, 0.7034], ["N", 0.5901, 0.7226, 0.4381], ["N", 0.5031, 0.9827, 0.6712], ["O", 0.0057, 0.7255, 0.4496], ["Ca", 0.0608, 0.5915, 0.5903], ["O", 0.8625, 0.4734, 0.9532], ["Ca", 0.8989, 0.8432, 0.9748], ["N", 0.2175, 0.5933, 0.7667], ["Si", 0.5244, 0.5908, 0.4378], ["N", 0.115, 0.4362, 0.0268], ["N", 0.422, 0.521, 0.8689], ["Si", 0.5573, 0.0718, 0.4023], ["N", 0.2332, 0.3654, 0.8354], ["O", 0.4896, 0.199, 0.9392], ["N", 0.2298, 0.7678, 0.4145], ["O", 0.6949, 0.5312, 0.8183], ["O", 0.8028, 0.6478, 0.3781], ["O", 0.5604, 0.3457, 0.6544], ["O", 0.0816, 0.785, 0.0271], ["O", 0.425, 0.3552, 0.4692], ["O", 0.2117, 0.5566, 0.274], ["O", 0.9549, 0.4696, 0.1648], ["Ca", 0.6888, 0.2057, 0.6551], ["Si", 0.8618, 0.399, 0.0663], ["O", 0.8389, 0.0862, 0.3221], ["Ca", 0.843, 0.0997, 0.0991], ["Ca", 0.7179, 0.507, 0.6247], ["Si", 0.9059, 0.7314, 0.7251], ["Si", 0.092, 0.8837, 0.1372], ["Si", 0.218, 0.3563, 0.9734], ["O", 0.5695, 0.9397, 0.4112], ["Si", 0.3684, 0.966, 0.6988], ["O", 0.1102, 0.3048, 0.2159], ["Ca", 0.1239, 0.363, 0.4028], ["Si", 0.7345, 0.1617, 0.3499], ["O", 0.2097, 0.5476, 0.4911], ["O", 0.5344, 0.4214, 0.0317], ["Si", 0.4395, 0.7516, 0.0888], ["Ca", 0.5683, 0.675, 0.8586], ["Ca", 0.3764, 0.4782, 0.236], ["O", 0.2021, 0.2183, 0.9931], ["Si", 0.3883, 0.2473, 0.3809], ["O", 0.3547, 0.0293, 0.8335], ["N", 0.9332, 0.2767, 0.0578], ["N", 0.5981, 0.5316, 0.3203], ["Si", 0.625, 0.1553, 0.935], ["O", 0.6691, 0.1599, 0.0626], ["Ca", 0.5601, 0.3756, 0.844], ["O", 0.6747, 0.1341, 0.4709], ["O", 0.0376, 0.7546, 0.7177], ["O", 0.3464, 0.8095, 0.9997], ["Ca", 0.6612, 0.8698, 0.5542], ["Ca", 0.0625, 0.4837, 0.8391], ["Ca", 0.5863, 0.9831, 0.1259], ["Si", 0.595, 0.9485, 0.769], ["Ca", 0.9388, 0.0678, 0.496], ["Ca", 0.5994, 0.2982, 0.1879], ["N", 0.0595, 0.8066, 0.2486], ["O", 0.8291, 0.86, 0.4596], ["Si", 0.7011, 0.7768, 0.0902], ["Ca", 0.633, 0.5513, 0.1243], ["Ca", 0.3324, 0.6514, 0.6274], ["O", 0.9582, 0.4474, 0.4614], ["O", 0.99, 0.972, 0.1123], ["Si", 0.7959, 0.5798, 0.903], ["O", 0.3914, 0.6139, 0.3935], ["N", 0.5748, 0.0127, 0.9029], ["O", 0.8527, 0.8475, 0.7835], ["N", 0.4218, 0.8598, 0.1894], ["N", 0.0815, 0.9537, 0.4536], ["O", 0.4182, 0.2868, 0.2554], ["N", 0.2094, 0.9705, 0.1343], ["O", 0.8078, 0.3362, 0.5863], ["O", 0.9253, 0.0293, 0.6772], ["O", 0.7424, 0.2908, 0.3215], ["Si", 0.6707, 0.6648, 0.3394], ["Si", 0.0434, 0.3596, 0.1172], ["N", 0.7613, 0.9042, 0.1091], ["Si", 0.3015, 0.4832, 0.7885], ["Si", 0.2477, 0.6262, 0.3917], ["Si", 0.9393, 0.3604, 0.5647], ["O", 0.2536, 0.2285, 0.3765], ["O", 0.7186, 0.0078, 0.7299], ["Si", 0.4246, 0.4959, 0.0047], ["Si", 0.8736, 0.7334, 0.4793], ["O", 0.7485, 0.4116, 0.1305], ["O", 0.2786, 0.0431, 0.6361], ["O", 0.6174, 0.1091, 0.2804], ["O", 0.6848, 0.7237, 0.218], ["O", 0.3286, 0.4065, 0.0499], ["O", 0.6824, 0.2302, 0.8468], ["O", 0.1271, 0.9995, 0.8289], ["O", 0.9924, 0.4355, 0.6731], ["O", 0.8924, 0.6427, 0.8294], ["Ca", 0.2243, 0.1608, 0.7893], ["Ca", 0.8358, 0.4542, 0.3208], ["O", 0.0095, 0.2494, 0.5231], ["N", 0.7491, 0.6717, 0.0029], ["Si", 0.0998, 0.8231, 0.3892], ["N", 0.4333, 0.6112, 0.1014], ["Ca", 0.1021, 0.9266, 0.6548], ["O", 0.4034, 0.0344, 0.0531], ["Ca", 0.427, 0.8193, 0.3732], ["Ca", 0.0953, 0.6223, 0.1438], ["Si", 0.4672, 0.4164, 0.5907], ["Ca", 0.246, 0.0556, 0.454], ["N", 0.5245, 0.5463, 0.5674], ["N", 0.4337, 0.1207, 0.4148], ["O", 0.874, 0.0333, 0.9041], ["O", 0.5671, 0.7822, 0.04], ["O", 0.6128, 0.8128, 0.7593], ["Ca", 0.2518, 0.1831, 0.1738], ["Si", 0.4446, 0.064, 0.929], ["O", 0.3569, 0.4372, 0.6645], ["Si", 0.8493, 0.9891, 0.7748], ["Ca", 0.8802, 0.8977, 0.273], ["Si", 0.3311, 0.9203, 0.1016]]}, "run_times": ["r²SCAN and HSE06 on the channel's crystal in our DFT code (4 atoms): 11 s on 16 vCPUs (Intel Xeon).", "melt, quench and vibrations of the glass with PET-MAD, 6 runs (120 atoms): 1,123 to 2,894 s each on 4 vCPUs (AMD EPYC, Intel Xeon).", "r²SCAN relaxation of the glass in our DFT code, 6 runs (120 atoms): 176 to 477 s each on 16 vCPUs (Intel Xeon).", "levels of the glass in our DFT code, once with HSE06 and twice with dielectric-dependent PBE0, 6 runs (120 atoms): 323 to 515 s each on 16 vCPUs (Intel Xeon).", "melt and quench of the insulator on the channel with PET-MAD, 10 runs (300 atoms): 971 to 1,404 s each on 16 vCPUs (AMD EPYC, Intel Xeon).", "r²SCAN relaxation of the stack in our DFT code, 10 runs (390 atoms): 422 to 1,479 s each on 16 vCPUs (Intel Xeon)."]}